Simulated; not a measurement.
{"material": "amorphous Ti₀.₈Y₀.₂O₁.₉ on InGaP₂", "family": "amorphous insulators on silicon, germanium and other cubic channels", "design": {"channel": "InGaP2", "host": "Ti", "guest": "Y", "share": 0.2, "nitrogen": 0}, "what": "one periodic stack of amorphous Ti₀.₈Y₀.₂O₁.₉ and InGaP₂(001), with two interfaces", "formula": "Ga24In24Ti40Y10O107P40", "method": "A stack is periodic, with two abrupt interfaces on InGaP₂(001), and has no native oxide, interlayer, hydrogen or fixed charge. Both of the channel's faces end in Ga and In. The insulator has just enough extra anions to take the electrons of the faces' cut bonds. The channel is an unstrained, ordered cell of eight atoms, and not a random alloy. The insulator was melted and quenched between the faces by the learned potential PET-MAD, with every mass set to 25 u, under restraints that keep the channel whole, its back bonds free of anions, the anions apart and the film unpolarised. Then r²SCAN relaxed it for up to about eight steps at one k-point, with the channel's inner planes held, and lined up the two sides by the potentials at their atoms. The insulator's edges are medians over 6 cells of the glass alone, which PET-MAD quenched and r²SCAN relaxed. They are from PBE0 with 1/ε∞ of exact exchange, in one snapshot of PET-MAD's zero-point and 300 K vibrations. The channel's edges are HSE06's at r²SCAN's lattice, with the valence edge raised as spin–orbit coupling raises r²SCAN's. The code is our DFT code, but for the channel's lattice and spin–orbit shift and the glass's ε∞, which are VASP's.", "check_against_measurements": {"summary": "This method failed its check, against internal photoemission from one group on 12 channels and photoemission from seven groups on silicon. Between channels, a change in the insulator's conduction edge over the channel's valence edge was 0.68 eV off (root mean square), where 0.5 was allowed and predicting no change gives 0.70. A change of insulator was 0.69 eV off for electrons, against 0.64, and 0.87 for holes, against 0.92. Without silica, both were about twice as far off as predicting no change. Against internal photoemission, the conduction edges of insulators other than silica lay 0.5 eV too low on silicon, on average, and 0.5 eV too high on germanium. Barriers for holes were 0.7 eV too high on average, and Al₂O₃'s and HfO₂'s on silicon 0.9 to 2.3 eV too high. Nine of the alloy channels weren't compared, SiGe among them. The channel's gap, which the barrier for electrons subtracts, is unchecked, as are the density, the permittivity and the bonds.", "properties": {}}, "caveats": ["The potential feels no long-range field, and it sets where the ions near the interface end up, and so the interface's dipole. Melting eight pairs again in r²SCAN moved their mean barriers by up to 0.7 eV, and the standard errors leave that out.", "A stack has a gap if r²SCAN gives it over 0.3 eV at its one k-point. The others are averaged in, and the mean is unsound if they are the majority.", "By our own rule, a cell is partly crystallised if its cations' strongest Bragg peak is over half a perfect crystal's. Glassy ones have 0.15 to 0.4 of it, and some lie between.", "The hybrid's gaps of these glasses can miss those of real films by about 2 eV either way. Silica's is 9.9 eV against a measured 8.9 (Afanas'ev and Stesmans, 2000)."], "this_stack": {"electron_barrier_ev": 0.752, "hole_barrier_ev": 2.429, "r2scan_gap_at_one_k_point_ev": 1.759}, "mean_of_all_stacks": {"electron_barrier_ev": 0.818, "hole_barrier_ev": 2.365, "percent_with_a_gap": 100.0}, "partly_crystallised": false, "strongest_bragg_peak_of_the_cations": 0.174, "mean_atom_of_the_channel_faces": {"bonds_to_insulator_anions": 2.125, "bonds_to_insulator_cations": 0.25, "bonds_along_the_face": 0.0, "share_with_under_four_bonds": 0.0}, "largest_force_left_ev_angstrom": 0.143, "quench_ps": 13.8, "structure_from_learned_potential": {"lattice_angstrom": [[11.355, 0.0, 0.0], [0.0, 11.355, 0.0], [0.0, 0.0, 32.9]], "sites_fractional": [["Ga", 0.0165, 0.0274, 0.4294], ["In", 0.2347, 0.2292, 0.4309], ["Ga", 0.9856, 0.5033, 0.421], ["In", 0.2143, 0.7103, 0.4357], ["Ga", 0.5022, 0.0153, 0.4379], ["In", 0.7309, 0.2114, 0.4281], ["Ga", 0.4615, 0.4645, 0.4394], ["In", 0.737, 0.7271, 0.4335], ["P", 0.1057, 0.3661, 0.388], ["P", 0.3879, 0.1235, 0.3882], ["P", 0.1131, 0.8678, 0.392], ["P", 0.3803, 0.614, 0.3925], ["P", 0.6056, 0.3672, 0.3936], ["P", 0.8843, 0.119, 0.3837], ["P", 0.6073, 0.8709, 0.3941], ["P", 0.8728, 0.6308, 0.3821], ["Ga", 0.9948, 0.2474, 0.3433], ["In", 0.2502, 0.9945, 0.3473], ["Ga", 0.0005, 0.7537, 0.3443], ["In", 0.2466, 0.4952, 0.3461], ["Ga", 0.4966, 0.2487, 0.3457], ["In", 0.7419, 0.9883, 0.3459], ["Ga", 0.4964, 0.7452, 0.348], ["In", 0.7379, 0.4894, 0.3455], ["P", 0.1144, 0.125, 0.302], ["P", 0.3856, 0.375, 0.302], ["P", 0.1144, 0.625, 0.302], ["P", 0.3856, 0.875, 0.302], ["P", 0.6144, 0.125, 0.302], ["P", 0.8856, 0.375, 0.302], ["P", 0.6144, 0.625, 0.302], ["P", 0.8856, 0.875, 0.302], ["Ga", 0.0, 0.0, 0.2588], ["In", 0.25, 0.25, 0.2588], ["Ga", 0.0, 0.5, 0.2588], ["In", 0.25, 0.75, 0.2588], ["Ga", 0.5, 0.0, 0.2588], ["In", 0.75, 0.25, 0.2588], ["Ga", 0.5, 0.5, 0.2588], ["In", 0.75, 0.75, 0.2588], ["P", 0.1144, 0.375, 0.2157], ["P", 0.3856, 0.125, 0.2157], ["P", 0.1144, 0.875, 0.2157], ["P", 0.3856, 0.625, 0.2157], ["P", 0.6144, 0.375, 0.2157], ["P", 0.8856, 0.125, 0.2157], ["P", 0.6144, 0.875, 0.2157], ["P", 0.8856, 0.625, 0.2157], ["Ga", 0.0, 0.25, 0.1726], ["In", 0.25, 0.0, 0.1726], ["Ga", 0.0, 0.75, 0.1726], ["In", 0.25, 0.5, 0.1726], ["Ga", 0.5, 0.25, 0.1726], ["In", 0.75, 0.0, 0.1726], ["Ga", 0.5, 0.75, 0.1726], ["In", 0.75, 0.5, 0.1726], ["P", 0.1144, 0.125, 0.1294], ["P", 0.3856, 0.375, 0.1294], ["P", 0.1144, 0.625, 0.1294], ["P", 0.3856, 0.875, 0.1294], ["P", 0.6144, 0.125, 0.1294], ["P", 0.8856, 0.375, 0.1294], ["P", 0.6144, 0.625, 0.1294], ["P", 0.8856, 0.875, 0.1294], ["Ga", 0.0003, 0.0002, 0.0845], ["In", 0.2501, 0.2478, 0.0852], ["Ga", 0.9957, 0.5015, 0.0865], ["In", 0.2539, 0.747, 0.0837], ["Ga", 0.4992, 0.9991, 0.0873], ["In", 0.7561, 0.25, 0.0838], ["Ga", 0.5016, 0.4966, 0.0868], ["In", 0.7525, 0.7509, 0.0843], ["P", 0.1083, 0.3756, 0.0443], ["P", 0.3815, 0.1132, 0.0446], ["P", 0.1166, 0.877, 0.0414], ["P", 0.3916, 0.613, 0.0408], ["P", 0.6174, 0.3801, 0.0422], ["P", 0.8914, 0.1253, 0.037], ["P", 0.6138, 0.8816, 0.0425], ["P", 0.8798, 0.6149, 0.0413], ["Ga", 0.017, 0.2512, 0.9941], ["In", 0.2469, 0.9973, 0.9917], ["Ga", 0.0091, 0.7336, 0.0026], ["In", 0.2458, 0.4873, 0.999], ["Ga", 0.4998, 0.2437, 0.0057], ["In", 0.7221, 0.0317, 0.9985], ["Ga", 0.5107, 0.7458, 1.0], ["In", 0.7077, 0.531, 0.9937], ["Ti", 0.9091, 0.8762, 0.5091], ["O", 0.4585, 0.2489, 0.9032], ["Ti", 0.9003, 0.4323, 0.9152], ["Ti", 0.5457, 0.3296, 0.6915], ["O", 0.403, 0.0981, 0.7546], ["Ti", 0.8306, 0.8589, 0.922], ["O", 0.6073, 0.1833, 0.6862], ["O", 0.3581, 0.3425, 0.4589], ["O", 0.7666, 0.2736, 0.5452], ["Ti", 0.4297, 0.4855, 0.6126], ["Y", 0.3529, 0.9843, 0.8111], ["Ti", 0.9263, 0.999, 0.6898], ["Ti", 0.1517, 0.1695, 0.8429], ["O", 0.1465, 0.6563, 0.9797], ["Ti", 0.3237, 0.6421, 0.531], ["O", 0.7927, 0.4476, 0.8712], ["O", 0.8089, 0.9693, 0.5505], ["O", 0.247, 0.7901, 0.8204], ["O", 0.8601, 0.0434, 0.813], ["Y", 0.3597, 0.6291, 0.843], ["O", 0.7464, 0.3127, 0.6321], ["O", 0.2611, 0.9985, 0.6651], ["O", 0.3207, 0.6237, 0.4794], ["O", 0.5747, 0.4684, 0.9431], ["Y", 0.8264, 0.4726, 0.6682], ["Ti", 0.1744, 0.7908, 0.7698], ["O", 0.3932, 0.8513, 0.6045], ["O", 0.4554, 0.8122, 0.6902], ["Ti", 0.8661, 0.8121, 0.8327], ["O", 0.5489, 0.9298, 0.5504], ["O", 0.6738, 0.4647, 0.7914], ["O", 0.224, 0.3188, 0.5247], ["O", 0.3281, 0.4777, 0.8879], ["O", 0.0682, 0.688, 0.7449], ["O", 0.2525, 0.0867, 0.5818], ["O", 0.996, 0.1841, 0.8658], ["O", 0.6179, 0.8259, 0.6314], ["O", 0.2801, 0.5059, 0.6442], ["O", 0.1918, 0.3951, 0.9473], ["Ti", 0.6986, 0.156, 0.6409], ["O", 0.1167, 0.3831, 0.6035], ["Ti", 0.7173, 0.3907, 0.5805], ["O", 0.3265, 0.1779, 0.8229], ["Y", 0.1303, 0.8577, 0.8724], ["O", 0.8166, 0.0385, 0.6454], ["O", 0.4835, 0.6062, 0.7829], ["Y", 0.8665, 0.4903, 0.8021], ["Ti", 0.8506, 0.1743, 0.8451], ["O", 0.8547, 0.2692, 0.4694], ["Ti", 0.2926, 0.5933, 0.6948], ["Ti", 0.2819, 0.2199, 0.9456], ["Ti", 0.3371, 0.8551, 0.6556], ["O", 0.9972, 0.6142, 0.666], ["Ti", 0.5467, 0.8013, 0.5825], ["O", 0.0921, 0.1234, 0.7912], ["O", 0.7398, 0.6442, 0.6502], ["O", 0.5535, 0.2535, 0.8104], ["O", 0.0368, 0.4804, 0.891], ["O", 0.1695, 0.8879, 0.9407], ["O", 0.6209, 0.6369, 0.4706], ["O", 0.1281, 0.1079, 0.4558], ["O", 0.8166, 0.2957, 0.8122], ["O", 0.8779, 0.5064, 0.4654], ["O", 0.0282, 0.0471, 0.6221], ["O", 0.1538, 0.1665, 0.9782], ["Ti", 0.5955, 0.6988, 0.6658], ["Ti", 0.1491, 0.4323, 0.553], ["Ti", 0.9664, 0.6221, 0.4994], ["O", 0.3017, 0.7119, 0.7436], ["Ti", 0.0194, 0.5495, 0.7239], ["Y", 0.5645, 0.0942, 0.9101], ["O", 0.8383, 0.7364, 0.4873], ["O", 0.4878, 0.3639, 0.7431], ["O", 0.7069, 0.1999, 0.873], ["O", 0.215, 0.9381, 0.7565], ["Ti", 0.181, 0.0973, 0.6274], ["O", 0.5678, 0.4426, 0.5786], ["O", 0.9303, 0.3158, 0.9522], ["O", 0.6287, 0.0965, 0.4632], ["O", 0.2517, 0.7111, 0.896], ["Ti", 0.9097, 0.9563, 0.5956], ["O", 0.3574, 0.0803, 0.9467], ["Ti", 0.1842, 0.4084, 0.7831], ["O", 0.0059, 0.3947, 0.6811], ["O", 0.7482, 0.7736, 0.884], ["O", 0.9027, 0.6657, 0.8284], ["O", 0.383, 0.8069, 0.9718], ["O", 0.0202, 0.0963, 0.7179], ["O", 0.8227, 0.5446, 0.943], ["Ti", 0.5791, 0.5131, 0.7505], ["Ti", 0.3873, 0.3376, 0.5169], ["O", 0.4585, 0.2034, 0.5283], ["O", 0.4838, 0.8401, 0.7895], ["O", 0.5326, 0.7025, 0.8626], ["O", 0.0486, 0.7749, 0.4964], ["O", 0.0245, 0.8737, 0.6858], ["O", 0.2654, 0.2886, 0.7552], ["Ti", 0.0607, 0.7541, 0.6538], ["O", 0.864, 0.5381, 0.7328], ["O", 0.6289, 0.6834, 0.9686], ["Ti", 0.8164, 0.6686, 0.5949], ["Ti", 0.4669, 0.7333, 0.7465], ["O", 0.5195, 0.9643, 0.8582], ["O", 0.9389, 0.8889, 0.881], ["O", 0.0185, 0.9149, 0.5531], ["Ti", 0.657, 0.3364, 0.8369], ["O", 0.6188, 0.1278, 0.598], ["Ti", 0.8574, 0.3802, 0.5057], ["O", 0.3407, 0.4772, 0.5608], ["O", 0.6538, 0.4438, 0.6996], ["O", 0.1966, 0.2309, 0.6641], ["Ti", 0.1108, 0.7692, 0.5527], ["Ti", 0.1798, 0.4034, 0.8919], ["O", 0.0807, 0.5928, 0.4554], ["Ti", 0.6041, 0.5776, 0.5189], ["O", 0.2646, 0.8008, 0.5355], ["O", 0.2061, 0.0177, 0.856], ["O", 0.386, 0.3267, 0.9748], ["O", 0.6163, 0.678, 0.7251], ["O", 0.9993, 0.4418, 0.5262], ["O", 0.21, 0.2374, 0.8959], ["O", 0.2292, 0.735, 0.6697], ["O", 0.7401, 0.486, 0.5271], ["O", 0.8273, 0.5042, 0.5995], ["O", 0.4011, 0.9713, 0.4764], ["Ti", 0.1494, 0.3875, 0.659], ["Ti", 0.4107, 0.2357, 0.7798], ["O", 0.1564, 0.3422, 0.8338], ["O", 0.4964, 0.6265, 0.6271], ["Y", 0.6677, 0.5925, 0.8996], ["O", 0.1878, 0.4837, 0.7139], ["O", 0.6004, 0.152, 0.9743], ["O", 0.4807, 0.6779, 0.5444], ["O", 0.4419, 0.5706, 0.7049], ["O", 0.4617, 0.362, 0.6458], ["O", 0.2639, 0.5277, 0.7996], ["O", 0.8981, 0.8094, 0.6179], ["O", 0.1589, 0.6032, 0.5446], ["O", 0.5022, 0.4596, 0.4965], ["O", 0.9129, 0.8008, 0.9634], ["Ti", 0.4673, 0.4017, 0.9102], ["Ti", 0.2474, 0.7535, 0.9484], ["Y", 0.2109, 0.1176, 0.7269], ["O", 0.9435, 0.6761, 0.5552], ["O", 0.6899, 0.6991, 0.5645], ["Y", 0.3599, 0.9806, 0.5381], ["O", 0.1318, 0.7925, 0.606], ["O", 0.0323, 0.4502, 0.7719], ["O", 0.86, 0.9584, 0.7363], ["O", 0.7333, 0.9811, 0.9363], ["Ti", 0.9717, 0.0121, 0.7755], ["O", 0.9103, 0.9703, 0.468], ["Ti", 0.5864, 0.8325, 0.8363], ["O", 0.7252, 0.8357, 0.8084], ["O", 0.0157, 0.8704, 0.8016], ["O", 0.5568, 0.4465, 0.8649], ["Y", 0.6501, 0.1022, 0.5333]]}, "structure_after_r2scan": {"lattice_angstrom": [[11.355, 0.0, 0.0], [0.0, 11.355, 0.0], [0.0, 0.0, 32.9]], "sites_fractional": [["Ga", 0.0257, 0.0349, 0.4268], ["In", 0.2402, 0.2389, 0.4316], ["Ga", 0.9921, 0.5149, 0.4222], ["In", 0.2201, 0.7248, 0.4363], ["Ga", 0.5061, 0.0246, 0.4395], ["In", 0.7366, 0.2186, 0.4277], ["Ga", 0.4668, 0.471, 0.4382], ["In", 0.747, 0.7397, 0.4352], ["P", 0.1069, 0.3722, 0.3891], ["P", 0.3914, 0.1297, 0.3892], ["P", 0.1169, 0.8732, 0.3908], ["P", 0.3816, 0.6201, 0.3932], ["P", 0.6086, 0.3718, 0.3933], ["P", 0.8872, 0.1247, 0.3832], ["P", 0.6094, 0.8763, 0.3955], ["P", 0.8762, 0.6382, 0.3829], ["Ga", 0.9986, 0.2521, 0.3432], ["In", 0.255, 0.9997, 0.3472], ["Ga", 0.0035, 0.7565, 0.3439], ["In", 0.2495, 0.4987, 0.3466], ["Ga", 0.4996, 0.2515, 0.3455], ["In", 0.7438, 0.9909, 0.3464], ["Ga", 0.4996, 0.7485, 0.3486], ["In", 0.7427, 0.4946, 0.346], ["P", 0.1144, 0.125, 0.302], ["P", 0.3856, 0.375, 0.302], ["P", 0.1144, 0.625, 0.302], ["P", 0.3856, 0.875, 0.302], ["P", 0.6144, 0.125, 0.302], ["P", 0.8856, 0.375, 0.302], ["P", 0.6144, 0.625, 0.302], ["P", 0.8856, 0.875, 0.302], ["Ga", 0.0, 0.0, 0.2588], ["In", 0.25, 0.25, 0.2588], ["Ga", 0.0, 0.5, 0.2588], ["In", 0.25, 0.75, 0.2588], ["Ga", 0.5, 0.0, 0.2588], ["In", 0.75, 0.25, 0.2588], ["Ga", 0.5, 0.5, 0.2588], ["In", 0.75, 0.75, 0.2588], ["P", 0.1144, 0.375, 0.2157], ["P", 0.3856, 0.125, 0.2157], ["P", 0.1144, 0.875, 0.2157], ["P", 0.3856, 0.625, 0.2157], ["P", 0.6144, 0.375, 0.2157], ["P", 0.8856, 0.125, 0.2157], ["P", 0.6144, 0.875, 0.2157], ["P", 0.8856, 0.625, 0.2157], ["Ga", 0.0, 0.25, 0.1726], ["In", 0.25, 0.0, 0.1726], ["Ga", 0.0, 0.75, 0.1726], ["In", 0.25, 0.5, 0.1726], ["Ga", 0.5, 0.25, 0.1726], ["In", 0.75, 0.0, 0.1726], ["Ga", 0.5, 0.75, 0.1726], ["In", 0.75, 0.5, 0.1726], ["P", 0.1144, 0.125, 0.1294], ["P", 0.3856, 0.375, 0.1294], ["P", 0.1144, 0.625, 0.1294], ["P", 0.3856, 0.875, 0.1294], ["P", 0.6144, 0.125, 0.1294], ["P", 0.8856, 0.375, 0.1294], ["P", 0.6144, 0.625, 0.1294], ["P", 0.8856, 0.875, 0.1294], ["Ga", 0.0008, 0.0003, 0.0851], ["In", 0.2503, 0.2485, 0.0854], ["Ga", 0.9949, 0.5028, 0.087], ["In", 0.2526, 0.7477, 0.0842], ["Ga", 0.4997, 1.0, 0.087], ["In", 0.7542, 0.2499, 0.0846], ["Ga", 0.5016, 0.4951, 0.0868], ["In", 0.7529, 0.7503, 0.0849], ["P", 0.1065, 0.3772, 0.0449], ["P", 0.3834, 0.1161, 0.0437], ["P", 0.1153, 0.8775, 0.0412], ["P", 0.3889, 0.6121, 0.0414], ["P", 0.616, 0.3769, 0.0422], ["P", 0.8925, 0.1275, 0.0386], ["P", 0.6159, 0.8808, 0.0424], ["P", 0.8805, 0.6164, 0.0409], ["Ga", 0.013, 0.254, 0.9953], ["In", 0.2492, 0.9976, 0.9935], ["Ga", 0.0088, 0.7354, 0.0017], ["In", 0.2344, 0.4977, 0.9996], ["Ga", 0.5046, 0.2402, 0.0028], ["In", 0.7307, 0.0282, 0.9996], ["Ga", 0.5098, 0.7438, 0.002], ["In", 0.7122, 0.5266, 0.995], ["Ti", 0.9234, 0.8908, 0.5079], ["O", 0.5001, 0.248, 0.8972], ["Ti", 0.9097, 0.4416, 0.9163], ["Ti", 0.5652, 0.3487, 0.6921], ["O", 0.4425, 0.1118, 0.7589], ["Ti", 0.8495, 0.8673, 0.9181], ["O", 0.6165, 0.1999, 0.6862], ["O", 0.3624, 0.3549, 0.4593], ["O", 0.776, 0.2902, 0.5466], ["Ti", 0.4424, 0.5022, 0.6136], ["Y", 0.3935, 0.0032, 0.8152], ["Ti", 0.9489, 0.0184, 0.6819], ["Ti", 0.1729, 0.1749, 0.8411], ["O", 0.1462, 0.659, 0.9787], ["Ti", 0.3257, 0.6647, 0.5349], ["O", 0.8041, 0.4627, 0.8715], ["O", 0.8212, 0.9999, 0.5447], ["O", 0.2342, 0.7655, 0.8203], ["O", 0.8866, 0.0495, 0.8094], ["Y", 0.3771, 0.6275, 0.8449], ["O", 0.7534, 0.3312, 0.6329], ["O", 0.2898, 0.0084, 0.6685], ["O", 0.3265, 0.6636, 0.4831], ["O", 0.5991, 0.4514, 0.9432], ["Y", 0.8467, 0.4857, 0.6679], ["Ti", 0.1971, 0.8029, 0.7687], ["O", 0.41, 0.8675, 0.6067], ["O", 0.4846, 0.8251, 0.6959], ["Ti", 0.8982, 0.8419, 0.8203], ["O", 0.5608, 0.946, 0.5518], ["O", 0.7011, 0.4753, 0.7938], ["O", 0.2308, 0.3378, 0.526], ["O", 0.3404, 0.4766, 0.8897], ["O", 0.1085, 0.7077, 0.7287], ["O", 0.2647, 0.0994, 0.5856], ["O", 0.0223, 0.1788, 0.8644], ["O", 0.6302, 0.8406, 0.6333], ["O", 0.2943, 0.5188, 0.6472], ["O", 0.1937, 0.3972, 0.948], ["Ti", 0.7056, 0.1753, 0.64], ["O", 0.1278, 0.3962, 0.6067], ["Ti", 0.7255, 0.4088, 0.5808], ["O", 0.3497, 0.1921, 0.8245], ["Y", 0.1492, 0.8619, 0.8733], ["O", 0.8333, 0.0704, 0.6398], ["O", 0.5126, 0.6174, 0.7861], ["Y", 0.8965, 0.5064, 0.8061], ["Ti", 0.8785, 0.1839, 0.841], ["O", 0.854, 0.2875, 0.4695], ["Ti", 0.3156, 0.6031, 0.6995], ["Ti", 0.2734, 0.2207, 0.9482], ["Ti", 0.3691, 0.8679, 0.6594], ["O", 0.0125, 0.6173, 0.6654], ["Ti", 0.5601, 0.8173, 0.5836], ["O", 0.1152, 0.1407, 0.7865], ["O", 0.76, 0.6604, 0.652], ["O", 0.5833, 0.2644, 0.8121], ["O", 0.0459, 0.4833, 0.8893], ["O", 0.1724, 0.8895, 0.9402], ["O", 0.6289, 0.662, 0.4748], ["O", 0.1345, 0.1142, 0.455], ["O", 0.858, 0.3115, 0.8111], ["O", 0.8878, 0.5239, 0.4676], ["O", 0.0463, 0.0513, 0.6278], ["O", 0.1461, 0.1668, 0.9799], ["Ti", 0.6157, 0.7142, 0.668], ["Ti", 0.1557, 0.4477, 0.5553], ["Ti", 0.9817, 0.6363, 0.5009], ["O", 0.3295, 0.7169, 0.7472], ["Ti", 0.0436, 0.5498, 0.7245], ["Y", 0.6166, 0.1073, 0.9079], ["O", 0.8527, 0.7509, 0.4883], ["O", 0.5172, 0.3753, 0.7453], ["O", 0.7443, 0.2148, 0.8719], ["O", 0.2649, 0.9439, 0.7625], ["Ti", 0.1982, 0.104, 0.6321], ["O", 0.5748, 0.4637, 0.5785], ["O", 0.9335, 0.3216, 0.952], ["O", 0.6336, 0.1071, 0.4638], ["O", 0.2711, 0.7173, 0.8975], ["Ti", 0.9091, 0.983, 0.5919], ["O", 0.3469, 0.0844, 0.9471], ["Ti", 0.2136, 0.4123, 0.7825], ["O", 0.0277, 0.4071, 0.6864], ["O", 0.7377, 0.7874, 0.8898], ["O", 0.9278, 0.6926, 0.8227], ["O", 0.3825, 0.8141, 0.9755], ["O", 0.0783, 0.0643, 0.7124], ["O", 0.8335, 0.5528, 0.9446], ["Ti", 0.6046, 0.5251, 0.7526], ["Ti", 0.3941, 0.3578, 0.5172], ["O", 0.4699, 0.2282, 0.5289], ["O", 0.5049, 0.8456, 0.7962], ["O", 0.5403, 0.7072, 0.866], ["O", 0.0621, 0.7869, 0.4998], ["O", 0.974, 0.8635, 0.6826], ["O", 0.2942, 0.2934, 0.7546], ["Ti", 0.0836, 0.7545, 0.669], ["O", 0.8905, 0.5426, 0.7355], ["O", 0.6206, 0.6728, 0.9697], ["Ti", 0.822, 0.6876, 0.5949], ["Ti", 0.4939, 0.7474, 0.7519], ["O", 0.5493, 0.9732, 0.8625], ["O", 0.9541, 0.8894, 0.8734], ["O", 0.0284, 0.9302, 0.5549], ["Ti", 0.678, 0.3598, 0.8391], ["O", 0.6229, 0.1484, 0.5978], ["Ti", 0.8633, 0.3962, 0.5063], ["O", 0.3463, 0.4951, 0.5632], ["O", 0.677, 0.46, 0.7007], ["O", 0.218, 0.2421, 0.6659], ["Ti", 0.1078, 0.7816, 0.5611], ["Ti", 0.1916, 0.4066, 0.8922], ["O", 0.0898, 0.6049, 0.456], ["Ti", 0.6074, 0.5943, 0.5209], ["O", 0.2644, 0.817, 0.5456], ["O", 0.2264, 0.018, 0.8512], ["O", 0.4009, 0.3216, 0.9674], ["O", 0.6381, 0.6868, 0.7277], ["O", 0.007, 0.4557, 0.5284], ["O", 0.2259, 0.2422, 0.8951], ["O", 0.2634, 0.7504, 0.6711], ["O", 0.7436, 0.4998, 0.5272], ["O", 0.8353, 0.518, 0.5999], ["O", 0.4083, 0.9866, 0.4801], ["Ti", 0.1724, 0.3981, 0.6605], ["Ti", 0.441, 0.2518, 0.7827], ["O", 0.1697, 0.3474, 0.8325], ["O", 0.5119, 0.6393, 0.6321], ["Y", 0.6719, 0.5991, 0.9038], ["O", 0.2137, 0.4857, 0.7171], ["O", 0.6101, 0.1473, 0.9741], ["O", 0.484, 0.6948, 0.5488], ["O", 0.4617, 0.5701, 0.7086], ["O", 0.478, 0.3793, 0.6466], ["O", 0.3227, 0.5, 0.8004], ["O", 0.8651, 0.8444, 0.6083], ["O", 0.1626, 0.6164, 0.5466], ["O", 0.5042, 0.4804, 0.4955], ["O", 0.9232, 0.7993, 0.9591], ["Ti", 0.4812, 0.3917, 0.9128], ["Ti", 0.2527, 0.7577, 0.9498], ["Y", 0.254, 0.1201, 0.7289], ["O", 0.9506, 0.6898, 0.5576], ["O", 0.6942, 0.7102, 0.5643], ["Y", 0.3668, 0.989, 0.5416], ["O", 0.1136, 0.7914, 0.615], ["O", 0.0722, 0.4996, 0.7781], ["O", 0.8701, 0.0444, 0.7284], ["O", 0.7697, 0.9959, 0.9365], ["Ti", 0.9942, 0.0408, 0.7665], ["O", 0.9206, 0.9762, 0.465], ["Ti", 0.6148, 0.8359, 0.8451], ["O", 0.7421, 0.8485, 0.8107], ["O", 0.0307, 0.8864, 0.7836], ["O", 0.5692, 0.4582, 0.8654], ["Y", 0.6568, 0.1206, 0.5324]]}, "definitions": "The barrier for holes is the channel's valence edge less the insulator's, and that for electrons is the insulator's conduction edge less the channel's. By our own rule, the glass's valence edge passes over one filled level for every 20 anions, which in oxides usually puts it 0.2 to 0.7 eV under the highest, and with nitrogen can put it further. Its conduction edge passes over up to as many empty levels that are spread over fewer than ten atoms.", "run_times": ["r²SCAN and HSE06 on the channel's crystal in our DFT code (8 atoms): 85 s on 16 vCPUs (Intel Xeon).", "melt, quench and vibrations of the glass with PET-MAD, 6 runs (116 atoms): 1,840 to 1,941 s each on 4 vCPUs (AMD EPYC).", "r²SCAN relaxation of the glass in our DFT code, 6 runs (116 atoms): 172 to 366 s each on 16 vCPUs (AMD EPYC).", "levels of the glass in our DFT code, once with HSE06 and twice with dielectric-dependent PBE0, 6 runs (116 atoms): 298 to 775 s each on 16 vCPUs (AMD EPYC, Intel Xeon).", "melt and quench of the insulator on the channel with PET-MAD, 10 runs (245 atoms): 1,156 to 2,192 s each on 16 vCPUs (AMD EPYC).", "r²SCAN relaxation of the stack in our DFT code, 10 runs (245 atoms): 227 to 629 s each on 16 vCPUs (AMD EPYC, Intel Xeon)."]}